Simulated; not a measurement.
{"step": "MoHCp(CO)3* + O* → MoH(cyclo[CCHCHCHCH])(CO)3* + OH*", "covered_by": "O*, 20 in the cell, or 11.4 a nm²", "abbreviations": {"Cp": "cyclopentadienyl, C5H5"}, "face": "Mo(110)", "about": "Part of a network of reactions for the thermal atomic layer deposition of Mo on itself. The slab was cut from the crystal at rev-vdW-DF2's lattice (a = 3.149 Å), and is 6.7 Å thick, with its lowest 50% of atoms held. In rev-vdW-DF2's tests of this slab with Cl, CO and an adatom, a finer k-mesh than the energies' moved an energy of adsorption by up to 0.03 eV (1.5%), a wider cell (where the site was the same) by 0.02 eV (0.8%), and more held layers by 0.02 eV (0.9%), where the percentages are of those energies' mean size. ", "method": "Plane-wave PAW DFT in our DFT code. rev-vdW-DF2 made the structures and vibrations, from starts that learned potentials proposed, and r²SCAN+rVV10, optB88-vdW and RPBE are single points on those structures. optB88-vdW is close kin to rev-vdW-DF2, so their agreement shows little. RPBE has no dispersion, so it binds large fragments too weakly, to the slab and to each other. A star marks what is adsorbed. Energies are electronic, with no zero-point energy unless they say so. PET-MAD ran with D3 dispersion. The slab is Mo100, with its lowest 50 atoms held, in a cell of 1.75 nm² by 25 Å, with a dipole correction. Its k-mesh is 2×2 shifted for structures and 3×3 for energies, which are extrapolated from a Gaussian smearing of 0.2 eV. Each energy had a search for lower electronic states. rev-vdW-DF2's also tested for a magnet, and the other methods have spin only where it found one. In a bond or a structure the slab's atoms are marked (s) and the layer's (l), and z is from the slab's highest atom under the layer alone. Atoms count as bonded within 1.22 times the sum of their covalent radii plus 0.1 Å, and hollows of different stacking aren't told apart. Wavenumbers are with the slab held still, so by the reduced mass the stretch of a bond to one of its atoms is too low, by up to about half where that atom is much the lighter. The layer is held still too, so the stretch of a heavy atom's bond to one of its light atoms can be several times too low. The layer's copies are spectators, and whatever the equation names is added to them. Every structure has that same count, which stay whole on the slab but are arranged anew, and its energy is taken against the layer alone, as its own search arranged it, which needn't be the lowest way. What is added can squeeze the spectators into the rest of a small cell, which can cost more than on a wide face at this coverage. Only a metal atom that is added, bare or in a complex, may bond to spectators, and not if one of its ligands is their like. Any other bond to one counts as another species, and so as another step. Whether such a layer would form, or last at a process's temperature, isn't tested here. Each reactant and product is at its lowest found, in a cell of its own with the whole layer. But MoHCp(CO)3* was sought by landing the free molecule, so a lower form may lie behind a barrier. A path may pass through such a form, and the values still count from the given one.", "the_layer_alone_in_rev-vdW-DF2": {"copies_by_their_bonds": {"O to 3 Mo": 16, "O to 4 Mo": 4}}, "search": "The learned potential PET-MAD began 18 scans and 40 guesses with the bonds half made, tried tops in 112 further arrangements of the spectators, and refined the lowest. A further search put DFT's top on the clean face among the spectators. Another search began from a low pose of MoHCp(CO)3* that DFT had relaxed. DFT tried only the lowest few paths, and a lower one may exist. Moves between sites, of the spectators too, are taken to be faster than the step.", "known_errors": ["Against 15 barriers of small molecules on Ru, Rh, Ir and NiAl, derived from measurements (three are those of functionals that match molecular beams, one of them RPBE), the mean absolute error was 0.41 eV (46% of the mean size) in rev-vdW-DF2, 0.50 (55%) in r²SCAN+rVV10, 0.35 (39%) in optB88-vdW and 0.16 (18%) in RPBE. On average rev-vdW-DF2 put the 7 from the gas 0.56 eV (77%) too low, the 5 splittings on the surface 0.29 eV (31%) too low and the 3 recombinations 0.28 eV (22%) too high. In rev-vdW-DF2, 29 differences between them of over 0.2 eV (0.87 on average) were 58% off, and 86% had the right sign. So rev-vdW-DF2 missed our pass mark (0.2 eV and 25%, with differences under 50% off and 85% right in sign). RPBE met it. Trends between faces are barely tested. No measured case had a halogen, a precursor or a large ligand, or was on Mo or a silicide.", "In all 26 whole reactions that were checked against tabulated enthalpies (of metal halides, carbonyls and RuO₄), all four methods put the way from the gaseous precursor to the film too far uphill, by a mean 1.6 to 1.9 eV a molecule (47% to 57% of the mean size). Their spread doesn't show this error, and how it's shared among the steps is unknown.", "That check is of clean faces. Among spectators only two values were checked, water's binding among O on Ru and CO's barrier to burning among O on Rh (with 0.44 of a layer, against the measured 0.5), and the mean absolute error was 0.18 eV (20% of the mean size) in rev-vdW-DF2, 0.33 (37%) in r²SCAN+rVV10, 0.18 (21%) in optB88-vdW and 0.27 (30%) in RPBE. These are too few for a pass.", "A lower arrangement may exist. A fragment that is no step's reactant has seldom had such a start.", "Of 161 random states and tops on covered faces, a search twice as long from another seed found one lower by over 0.1 eV for 29 (18%), by 1.12 eV at most, and only a higher one for 25. It found one for 1 of the 2 that had none.", "In 14 random cases with no spin in the narrower cells, VASP's r²SCAN+rVV10 gave the saddles' heights over their two ends within 0.008 eV of this program's on average (1.0% of their mean size), and 0.04 eV at worst."], "outcome": "The top is a saddle that was converged on DFT's forces, with a negative curvature along its mode. DFT relaxations from its two sides gave the structures before and after it. Those could stop at 0.05 eV/Å, so either may be a shelf and no true minimum.", "top_above_the_reactants_eV": {"covered": {"rev-vdW-DF2": 2.44, "r²SCAN+rVV10": 2.55, "optB88-vdW": 2.46, "RPBE": 2.79, "range": "0.35 eV, 14% of their mean size (0.11 eV without RPBE)"}, "clean": {"rev-vdW-DF2": 3.01, "r²SCAN+rVV10": 3.17, "optB88-vdW": 3.06, "RPBE": 3.11}}, "rise_of_the_top_from_the_clean_face_eV": {"rev-vdW-DF2": 2.81, "r²SCAN+rVV10": 2.78, "optB88-vdW": 2.71, "RPBE": 3.09, "range": "0.38 eV, 13% of their mean size (0.10 eV without RPBE)", "signs": "agree"}, "rates": {"about": "By transition-state theory, at kT/h over the highest in free energy of the top and the two sides, with no tunnelling, diffusion or count of equivalent paths. Where two fragments meet, a constant is per site, and is to be multiplied by both coverages. The adsorbate's atoms vibrate harmonically on a rigid slab, with imaginary modes and those under 50 cm⁻¹ raised to that, which understates the entropy of what is loosely bound. They leave out the layer's own vibrations and the entropy of its arrangements. The products apart have no energy here, so no rise to them is counted.", "°C": [200, 300, 400], "forward": {"rev-vdW-DF2_zero_point_change_to_the_top_eV": -0.12, "rev-vdW-DF2_prefactor_over_the_top_at_300_°C_per_s": "2.2e+12", "log10_rate_constant_per_s": {"rev-vdW-DF2": [-12.4, -8.1, -5.0], "r²SCAN+rVV10": [-13.6, -9.1, -5.9], "optB88-vdW": [-12.7, -8.3, -5.2], "RPBE": [-16.2, -11.2, -7.7], "range": [3.8, 3.1, 2.7], "range_without_RPBE": [1.2, 1.0, 0.9]}}}, "in_rev-vdW-DF2": {"apart": {"MoHCp(CO)3*": "Mo to 4 Mo; C to 3 Mo; O to 2 Mo; C to 1 Mo; H to 3 Mo", "O*": "O to 3 Mo"}, "along_the_path": {"before": {"eV_against_the_top_on_the_structures_mesh": -1.15, "parting_C6–H7_Å": 1.08, "forming_H7–O19_Å": 2.26, "bonded": "Mo to 3 Mo; C to 4 Mo; O to 2 Mo; H to 2 Mo; O to 3 Mo"}, "top": {"eV_against_the_top_on_the_structures_mesh": 0.0, "parting_C6–H7_Å": 1.39, "forming_H7–O19_Å": 1.26, "bonded": "Mo to 3 Mo; C to 1 Mo; H to 1 Mo; C to 4 Mo; O to 2 Mo; H to 2 Mo; O to 3 Mo"}, "after": {"eV_against_the_top_on_the_structures_mesh": -0.93, "parting_C6–H7_Å": 2.84, "forming_H7–O19_Å": 0.98, "bonded": "Mo to 3 Mo; C to 2 Mo; C to 4 Mo; O to 2 Mo; H to 2 Mo; O to 3 Mo"}}, "at_the_top": {"bonds_to_the_slab_Å": {"Mo1–Mo(s)": [2.9, 3.24, 3.38], "C6–Mo(s)": [2.46], "H7–Mo(s)": [2.02], "C12–Mo(s)": [2.1, 2.16, 2.35, 2.65], "O13–Mo(s)": [2.08, 2.1], "H18–Mo(s)": [1.95, 1.98], "O19–Mo(s)": [2.09, 2.09, 2.13]}, "own_bonds_Å": {"Mo1–C2": 2.32, "Mo1–C4": 2.31, "C2–C4": 1.43, "Mo1–C6": 2.38, "C4–C6": 1.47, "C6–H7": 1.39, "Mo1–C8": 2.39, "C6–C8": 1.46, "Mo1–C10": 2.37, "C2–C10": 1.43, "C8–C10": 1.41, "Mo1–C12": 2.18, "C12–O13": 1.35, "Mo1–C14": 1.98, "C14–O15": 1.15, "Mo1–C16": 2.03, "C16–O17": 1.15, "Mo1–H18": 1.86, "H7–O19": 1.26}, "bader_charge_e": -1.94, "bader_charges_e": {"Mo1": 1.28, "C2": -0.12, "C4": -0.15, "C6": -0.49, "C8": -0.11, "C10": -0.09, "C12": -0.29, "O13": -1.03, "C14": 0.86, "O15": -1.08, "C16": 0.92, "O17": -1.06, "O19": -1.03}, "work_function_eV": {"the_layer_alone": 6.07, "with_it": 5.31}, "wavenumbers_cm-1": "1350i 46 68 79 89 110 116 130 147 161 185 324 328 351 389 397 404 414 426 436 454 461 476 483 523 526 534 548 580 615 809 826 832 840 853 891 923 982 1000 1023 1052 1078 1098 1100 1154 1261 1308 1379 1398 1406 1409 1977 2028 3100 3125 3138 3149", "to_the_nearest_spectators_Å": ["H5–O(l) 2.19", "H18–O(l) 2.31", "O13–O(l) 2.45"], "structure_Å": "Mo1 0.00 0.00 2.55; C2 0.84 -1.27 4.30; H3 1.30 -0.81 5.17; C4 1.52 -1.66 3.11; H5 2.59 -1.58 2.93; C6 0.56 -2.29 2.20; H7 1.31 -3.43 1.93; C8 -0.71 -2.25 2.93; H9 -1.66 -2.64 2.57; C10 -0.53 -1.64 4.18; H11 -1.31 -1.47 4.92; C12 -1.64 0.02 1.10; O13 -2.92 -0.17 1.50; C14 -1.36 1.10 3.48; O15 -2.17 1.67 4.07; C16 1.30 1.35 3.31; O17 2.02 2.08 3.83; H18 0.31 1.45 1.42; O19 2.06 -4.28 1.39; Mo(s) -0.23 -1.03 -0.16; Mo(s) -1.14 1.82 0.13; Mo(s) 1.62 1.48 -0.03; Mo(s) 0.70 -3.39 0.01; Mo(s) -2.93 -1.59 -0.01; Mo(s) -3.85 0.99 0.02; Mo(s) 1.46 -5.89 0.21; Mo(s) 3.45 -3.60 -0.02; O(l) 3.81 -1.97 1.16; O(l) -0.72 3.50 1.16; O(l) -5.31 0.23 1.18"}}, "notes": ["Some of the clean face's values are from a cell of another width."], "doubts": ["Some of these results are doubtful; see the notes after them."], "notes_on_the_results": {"doubts": ["On PET-MAD 11 of 56 starts of MoHCp(CO)3* broke up, so it may split where it reaches the slab, as most of those starts put it in a ready hole in the layer. Its state is only the lowest that stayed whole.", "In rev-vdW-DF2 1 of 4 starts of MoHCp(CO)3* on the clean face didn't stay as they were. The lowest of those became MoCp(CO)3* + H*, 1.11 eV below the given state, which may be short-lived.", "On PET-MAD 49 of 112 starts of MoHCp(CO)3* on the clean face broke up, so it may split as it lands. Its state is only the lowest that stayed whole."]}, "run_times": ["a search for a fragment's layers with the learned potential PET-MAD (137 atoms): 3,365 s on 16 vCPUs (AMD EPYC).", "anneals by molecular dynamics, and relaxations with a learned potential, and not DFT (120 atoms): 127 s on one shared H100.", "relaxations with a learned potential, and not DFT (120 atoms): 2 s on one shared H100.", "rev-vdW-DF2 relaxation of a slab in our DFT code, 5 runs (120 atoms): 97 to 181 s each on 16 vCPUs (AMD EPYC).", "rev-vdW-DF2 single point on a slab in our DFT code, with a search for lower electronic states, 3 runs (120 atoms): 42 to 709 s each on 16 vCPUs (AMD EPYC).", "a search for a fragment's poses with the learned potential PET-MAD (118 atoms): 1,747 s on 16 vCPUs (AMD EPYC).", "a search for a step's saddles with the learned potential PET-MAD, 4 runs (119 to 139 atoms): 1,310 to 6,794 s each on 16 vCPUs (AMD EPYC, Intel Xeon).", "a search for a fragment's poses among spectators with the learned potential PET-MAD (138 atoms): 1,302 s on 16 vCPUs (AMD EPYC).", "rev-vdW-DF2 search for a saddle and its ends in our DFT code, with the learned potential PET-MAD choosing the steps, 4 runs (139 atoms): 1,566 to 2,548 s each on 16 vCPUs (AMD EPYC, Intel Xeon).", "r²SCAN+rVV10 single point on a slab in our DFT code, with a search for lower electronic states, 2 runs (120 to 139 atoms): 326 to 1,089 s each on 16 vCPUs (AMD EPYC, Intel Xeon).", "optB88-vdW single point on a slab in our DFT code, with a search for lower electronic states, 2 runs (120 to 139 atoms): 104 to 211 s each on 16 vCPUs (AMD EPYC, Intel Xeon).", "RPBE single point on a slab in our DFT code, with a search for lower electronic states, 2 runs (120 to 139 atoms): 113 to 114 s each on 16 vCPUs (AMD EPYC).", "a run of our DFT code that needed more memory (139 atoms): 764 s on 16 vCPUs (Intel Xeon).", "rev-vdW-DF2 single point on a slab in our DFT code, with a search for lower electronic states (139 atoms): 443 s on 32 vCPUs (Intel Xeon).", "rev-vdW-DF2 force constants of an adsorbate by finite differences in our DFT code, 4 runs (139 atoms): 1,122 to 1,353 s each on 16 vCPUs (AMD EPYC, Intel Xeon)."]}